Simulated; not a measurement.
{"material": "amorphous Ge₈₆Ti₁₄ oxide", "family": "optical oxide films and glasses", "design": {"base": "Ge", "second": "Ti", "second_percent": 14, "third": null, "third_percent": 0, "fourth": null, "fourth_percent": 0}, "nominal_atomic_percent": {"Ge": 28.67, "O": 66.67, "Ti": 4.67}, "method": "One cell of this glass, which learned potentials quenched from the melt and DFT then relaxed. One cell's values scatter about the glass's. Springs kept the hot anions from pairing. So fast a quench leaves more disorder than a real glass has, and the composition may really crystallise or unmix. VASP then calculated the cells in r²SCAN+rVV10 at one k-point, without spin. A cell counts as relaxed if no force is over 0.15 eV/Å. A learned potential proposes how the ions follow a strain or a field, and directions in which it slides are pinned. That can leave one cell's modulus a fifth too high. The moduli are Voigt's averages, an upper bound. Neighbours are counted within 1.32 times the cation's usual distance to its three nearest anions, and their means are over the cations. The mean bond length averages each kind of bond's median. The formation energy is from the elements' crystals and molecules, whose runs had their own cutoff and k-meshes, with no correction. The electrons' responses are plain r²SCAN's. The spectrum is of independent electrons on a finer mesh, with the empty bands raised by HSE06's shift. Tauc's line is fitted where α is 30,000 to 200,000 per cm, and no gap is given where it ends well below the cells' lowest transitions. The index is at 633 nm, from ε∞ in a finite field, with that spectrum's dispersion.", "check_against_measurements": {"summary": "Against measurements on dense films and bulk glasses of oxides and oxynitrides, this method's mean error, and its root-mean-square error in a change, were: density 1% low and 5% (45 cases); Young's modulus 18% low and 21% (29 cases); index 1% high and 3% (34 cases); dielectric constant κ 3% low and 37% (76 cases); Tauc gap 13% low and 23% (31 cases, and 1 with no value). Over amorphous materials of all sorts, they were 1% high and 2% for 50 bond lengths, and 1% high and 13% for 53 coordination numbers. No formation energy or thermal conductivity was compared.", "properties": {"density": {"bar": "met", "least_change_taken_as_resolved": "12%"}, "Young's modulus": {"bar": "missed, with an error in a change of 21% (23% among films), against a bar of 11% and 64% for predicting no change", "least_change_taken_as_resolved": "26%"}, "refractive index": {"bar": "missed, with an error in a change of 4.1% among films, against a bar of 3.5% and 19% for predicting no change", "least_change_taken_as_resolved": "7%"}, "dielectric constant κ": {"bar": "missed, with an error in a change of 37% (45% among films), against a bar of 15% and 90% for predicting no change", "least_change_taken_as_resolved": "57%"}, "Tauc gap": {"bar": "missed, with an error in a change of 23%, against a bar of 9% and 39% for predicting no change", "least_change_taken_as_resolved": "26%"}, "mean bond length": {"bar": "missed, with an error in a change of 2.7% among films, against a bar of 2% and 22% for predicting no change", "least_change_taken_as_resolved": "4%"}, "mean coordination number": {"bar": "missed, with an error in a change of 13% (15% among films), against a bar of 10% and 69% for predicting no change", "least_change_taken_as_resolved": "17%"}}}, "atoms_in_the_cell": {"Ge": 29, "O": 66, "Ti": 4}, "density_g_per_cm3": 3.453, "youngs_modulus_gpa": 40.44, "mean_coordination": 4.03, "mean_bond_length_angstrom": 1.759, "formation_energy_ev_per_atom": -1.899, "bulk_modulus_gpa": 25.87, "shear_modulus_gpa": 16.313, "failures": [], "structure_from_the_learned_potential": {"cubic_cell_side_angstrom": 11.757, "positions_angstrom": {"Ge": [[10.158, 4.686, 0.227], [10.468, 3.834, 3.289], [0.969, 11.405, 6.255], [5.328, 9.961, 0.201], [7.497, 6.166, 11.216], [4.169, 7.274, 4.529], [2.321, 10.246, 11.579], [2.944, 7.656, 9.861], [5.828, 4.378, 9.174], [3.646, 2.342, 4.209], [0.359, 8.588, 5.406], [8.352, 9.354, 4.534], [5.935, 6.987, 7.072], [3.861, 11.274, 4.973], [2.556, 4.87, 5.556], [2.939, 9.411, 7.164], [7.567, 1.836, 8.141], [11.62, 0.188, 0.241], [5.903, 4.128, 2.491], [7.957, 1.854, 2.221], [7.183, 8.694, 9.393], [11.105, 5.685, 5.855], [2.867, 4.798, 8.71], [9.06, 1.581, 11.151], [3.034, 8.636, 2.195], [6.221, 11.109, 2.964], [8.422, 10.784, 7.578], [0.856, 1.627, 2.862], [7.105, 6.51, 4.185]], "O": [[8.538, 9.686, 6.233], [3.496, 5.69, 4.341], [7.12, 0.795, 3.346], [7.226, 5.041, 3.261], [4.825, 4.939, 1.408], [5.614, 7.214, 3.544], [1.887, 10.767, 7.629], [10.836, 2.603, 8.988], [6.039, 9.31, 10.543], [0.227, 1.193, 6.509], [0.335, 1.607, 1.176], [2.961, 6.976, 1.728], [6.385, 10.866, 1.231], [9.539, 10.157, 3.571], [4.264, 10.168, 6.26], [9.334, 3.2, 11.68], [6.758, 9.862, 4.05], [10.868, 4.698, 1.817], [10.909, 5.05, 7.466], [11.511, 10.188, 5.868], [6.93, 6.152, 5.904], [8.363, 9.924, 9.094], [6.504, 8.461, 7.795], [0.402, 8.811, 3.655], [4.159, 4.076, 9.641], [0.068, 0.207, 3.522], [5.004, 3.297, 3.726], [10.88, 7.429, 5.859], [2.114, 11.334, 4.913], [6.796, 2.969, 1.547], [5.654, 5.931, 8.401], [6.893, 4.642, 10.53], [7.133, 0.246, 7.492], [3.61, 8.654, 8.583], [11.13, 10.586, 1.232], [3.393, 5.054, 7.07], [11.226, 4.978, 10.64], [4.378, 1.157, 5.276], [4.158, 6.868, 10.834], [2.524, 3.18, 5.236], [1.873, 8.291, 6.274], [1.009, 5.593, 5.363], [0.202, 3.012, 3.691], [10.456, 0.607, 10.786], [7.95, 7.228, 9.9], [8.515, 0.86, 0.901], [8.956, 5.927, 0.355], [3.269, 8.655, 3.925], [6.331, 3.068, 8.125], [4.505, 7.533, 6.217], [2.616, 1.695, 2.922], [1.954, 8.7, 10.844], [9.221, 2.619, 3.146], [1.243, 11.462, 11.039], [2.079, 9.945, 1.573], [10.099, 4.899, 4.647], [6.445, 6.949, 0.584], [7.93, 1.528, 9.84], [8.906, 2.316, 7.089], [8.424, 7.644, 4.102], [4.622, 8.73, 1.269], [4.498, 11.062, 3.334], [2.069, 6.297, 9.214], [1.5, 3.743, 8.747], [9.925, 11.654, 7.855], [3.945, 10.852, 11.353]], "Ti": [[11.543, 4.243, 8.998], [4.617, 6.651, 0.82], [10.494, 1.542, 7.546], [11.248, 10.328, 3.025]]}}, "structure_relaxed_by_dft": {"cubic_cell_side_angstrom": 11.727, "positions_angstrom": {"Ge": [[10.141, 4.685, 0.245], [10.433, 3.823, 3.297], [0.979, 11.377, 6.25], [5.323, 9.938, 0.199], [7.465, 6.169, 11.218], [4.146, 7.248, 4.508], [2.321, 10.249, 11.543], [2.946, 7.625, 9.852], [5.804, 4.376, 9.166], [3.644, 2.329, 4.214], [0.367, 8.565, 5.388], [8.353, 9.315, 4.517], [5.919, 6.969, 7.051], [3.868, 11.227, 4.957], [2.526, 4.852, 5.547], [2.954, 9.363, 7.143], [7.544, 1.846, 8.084], [11.586, 0.205, 0.233], [5.886, 4.098, 2.481], [7.946, 1.83, 2.21], [7.169, 8.675, 9.362], [11.039, 5.68, 5.853], [2.842, 4.774, 8.689], [9.038, 1.594, 11.102], [3.005, 8.637, 2.196], [6.222, 11.06, 2.96], [8.411, 10.761, 7.55], [0.852, 1.626, 2.865], [7.092, 6.477, 4.153]], "O": [[8.558, 9.652, 6.215], [3.442, 5.676, 4.314], [7.13, 0.768, 3.354], [7.228, 5.006, 3.228], [4.807, 4.912, 1.396], [5.585, 7.157, 3.505], [1.897, 10.722, 7.62], [10.764, 2.613, 8.979], [5.999, 9.277, 10.495], [0.249, 1.21, 6.487], [0.312, 1.627, 1.179], [2.941, 6.968, 1.734], [6.406, 10.82, 1.226], [9.531, 10.123, 3.543], [4.283, 10.132, 6.251], [9.292, 3.206, 11.675], [6.743, 9.812, 4.059], [10.857, 4.693, 1.836], [10.833, 5.048, 7.466], [11.485, 10.164, 5.854], [6.911, 6.13, 5.878], [8.349, 9.914, 9.076], [6.5, 8.448, 7.759], [0.433, 8.782, 3.634], [4.133, 4.049, 9.621], [0.077, 0.19, 3.514], [4.997, 3.311, 3.753], [10.831, 7.428, 5.843], [2.119, 11.297, 4.897], [6.755, 2.92, 1.535], [5.624, 5.936, 8.399], [6.865, 4.64, 10.528], [7.114, 0.246, 7.442], [3.625, 8.611, 8.57], [11.104, 10.554, 1.203], [3.377, 5.069, 7.054], [11.218, 4.972, 10.631], [4.393, 1.141, 5.27], [4.166, 6.836, 10.819], [2.521, 3.152, 5.259], [1.879, 8.242, 6.254], [0.97, 5.562, 5.35], [0.193, 3.0, 3.721], [10.437, 0.622, 10.73], [7.93, 7.209, 9.882], [8.511, 0.846, 0.882], [8.933, 5.922, 0.378], [3.277, 8.66, 3.924], [6.318, 3.09, 8.083], [4.486, 7.513, 6.197], [2.615, 1.7, 2.912], [1.962, 8.686, 10.83], [9.197, 2.596, 3.156], [1.247, 11.469, 10.994], [2.062, 9.959, 1.573], [10.029, 4.884, 4.65], [6.43, 6.969, 0.625], [7.908, 1.55, 9.788], [8.885, 2.324, 7.029], [8.418, 7.608, 4.068], [4.595, 8.72, 1.267], [4.495, 11.028, 3.307], [2.043, 6.268, 9.221], [1.469, 3.717, 8.677], [9.908, 11.649, 7.832], [3.949, 10.852, 11.327]], "Ti": [[11.495, 4.238, 8.982], [4.6, 6.634, 0.845], [10.477, 1.564, 7.505], [11.239, 10.288, 2.991]]}}, "run_times": ["melt and quench on the learned potential PET-MAD-S 1.6 (with VASP's single points, to correct its pressure), 6 runs (99 to 102 atoms): 6,159 to 11,941 s each on 4 vCPUs (AMD EPYC, Intel Xeon).", "r²SCAN+rVV10 relaxation in VASP, 6 runs (99 to 102 atoms): 1,072 to 2,729 s each on 16 vCPUs (AMD EPYC, Intel Xeon).", "r²SCAN response to a field in VASP, 4 runs (99 to 102 atoms): 2,887 to 5,015 s each on 16 vCPUs (AMD EPYC).", "r²SCAN response to a field in VASP (again, by damped steps, as the Born charges had missed their sum rule), 3 runs (99 to 102 atoms): 2,567 to 3,823 s each on 16 vCPUs (AMD EPYC, Intel Xeon).", "r²SCAN+rVV10 force constants in VASP, 4 runs (99 to 102 atoms): 1,531 to 2,238 s each on 16 vCPUs (AMD EPYC).", "r²SCAN+rVV10 elastic constants in VASP, 6 runs (99 to 102 atoms): 2,401 to 3,659 s each on 16 vCPUs (AMD EPYC, Intel Xeon).", "HSE06 levels in VASP, 4 runs (99 to 102 atoms): 272 to 546 s each on 16 vCPUs (AMD EPYC, Intel Xeon).", "r²SCAN optical spectrum in VASP, 4 runs (99 to 102 atoms): 766 to 1,309 s each on 16 vCPUs (AMD EPYC, Intel Xeon)."]}